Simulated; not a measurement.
{"formula": "VTe2", "space_group": "C2/m", "property": "core-level shift in X-ray photoemission", "of": {"line": "Te 3d", "reference": "NiTe₂, in space group 164"}, "method": {"name": "r²SCAN without spin–orbit coupling, with a core electron lifted to the Fermi level on one atom in a supercell of 48 atoms, and the valence electrons relaxed (ΔSCF). Our own script subtracts the reference crystal's result", "program": "VASP 6.6.1", "known_error": "Our only tests on magnets were ten lines of Fe, Co, Ni, NiO, Co₃Sn₂S₂, CuBi₂O₄ and VN (to which r²SCAN gives moments), of which divalent Cu's lay 1.5 eV below the measured one, and the others from 0.7 below to 0.4 above, while in ionic oxides without moments most lines were about 1 eV too high."}, "notes": ["The spins were started in the crystal's ferromagnetic order. The reference, NiTe₂, is calculated with no moments allowed, so any shift includes what the moments themselves do.", "A positive shift is a higher binding energy than the reference's. The initial-state part is from the level's depth in the ground state, and the screening part is positive where the hole is screened less well than in the reference. Satellites, vibrations and surfaces are left out.", "The level's depth is from the crystal's own cell, and the screening part from two runs of the supercell with the same settings, with the hole and without. There the hole's atom is a species of its own, and the others may have softer PAW files.", "The reference was calculated at its measured structure.", "The remaining notes are on the crystal's structure and ground state.", "r²SCAN+rVV10 can give a metal moments that are too large, or that the real one lacks, and can choose the wrong order.", "r²SCAN's large moments on V made several metals' volumes over 5% too large in our tests."], "caution": "The crystal's structure or ground state is in some doubt; see the notes after the results.", "values": {"binding_energy_from_the_fermi_level_eV": 571.97, "binding_energy_shift_eV": -0.65, "initial_state_part_eV": -0.9, "screening_part_eV": 0.25, "counted_from": "the Fermi level", "reference_counted_from": "the Fermi level"}, "structure": {"cell": {"a": 6.256, "b": 3.823, "c": 6.493, "beta": 90.73}, "sites": [["V", "2a", 0, 0, 0], ["Te", "4i", 0.3335, 0, 0.7443]], "relaxed_in": "r²SCAN+rVV10", "starting_structure": "a calculated one from the Materials Project"}, "ground_state": {"method": "r²SCAN+rVV10", "program": "our DFT code", "energy_above_hull_meV_per_atom": 99, "magnetic_order": "ferromagnetic", "kind_of_order_is_decided_in_this_method": false}, "notes_on_the_results": {"notes": ["The remaining notes are on the crystal's structure and ground state.", "The crystal's relaxation began in space group P-3m1 with 3 atoms in the primitive cell, and didn't keep that symmetry.", "The crystal lies 99 meV per atom above another structure of this formula, one built by analogy with a form of MnTe₂, in space group Pa-3.", "The magnetic order is undecided, since the lowest states are too close to rank with confidence."]}, "run_times": {"this_property": ["VASP, r²SCAN ground state with its core levels, 2 runs (3 atoms): 87 s (3,757 k-points) and 6.8 min (2,890 k-points, spin-polarised) on 16 vCPUs.", "VASP, r²SCAN ΔSCF core-level binding energy from a ground state and a core-hole run, 2 runs: 10 min (54 atoms, 25 k-points) and 33 min (48 atoms, 3×3×3 k-mesh, spin-polarised) on 16 vCPUs (Intel Xeon).", "Together these used 14 vCPU-hours.", "Its runs, timed or not, include those on its reference."]}}